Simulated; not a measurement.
{"formula": "SrScRh6B4", "space_group": "Pmmm", "property": "relaxed structure and formation energy", "method": {"name": "r²SCAN", "program": "dft", "known_error": "On alloys and other crystals with few anions or none in our tests, it missed measured formation enthalpies by 0.05 eV per atom and volumes by 1.5% on average. Its competing phases and elements may have used any of our builds. Put on one zero, their energies agreed within 0.13 meV per atom in nine of ten, but about one magnetic run in fifty ended in another state."}, "notes": ["A learned potential took the relaxation's first steps, and DFT finished it. No distortion of lower symmetry was looked for, except any that an order of spins or orbitals brings, so the crystal may be unstable against one.", "The hull is built from a list of measured and predicted phases of these elements, in the same method. Most of those were relaxed by a learned potential and then loosely by DFT, which in a few left the potential's cell as it was.", "In our tests the cohesive energies of 22 transition metals missed by 0.4 eV per atom on average, and a compound carries its elements' errors in proportion.", "The states at the Fermi level are averaged over about 0.1 eV.", "A label such as Rh1 counts that element's sites, in the structure's order.", "Our list of phases has no other structure of this formula, so none was compared."], "caution": "Some of these results are doubtful; see the notes after them.", "structure": {"cell": {"a": 2.912, "b": 5.571, "c": 9.621}, "sites": [["Sr", "1a", 0, 0, 0], ["Sc", "1g", 0, 0.5, 0.5], ["Rh", "1d", 0.5, 0, 0.5], ["Rh", "1f", 0.5, 0.5, 0], ["Rh", "4v", 0.5, 0.2582, 0.2617], ["B", "2q", 0, 0, 0.3321], ["B", "2r", 0, 0.5, 0.1665]], "relaxed_in": "r²SCAN", "before_relaxation": {"source": "a calculated one, made by putting other elements into a structure from the Materials Project or the Crystallography Open Database and relaxing it with the learned potential PET-OMat", "space_group": "Pmmm", "cell": {"a": 2.943, "b": 5.584, "c": 9.643}, "sites": [["Sr", "1a", 0, 0, 0], ["Sc", "1g", 0, 0.5, 0.5], ["Rh", "1d", 0.5, 0, 0.5], ["Rh", "1f", 0.5, 0.5, 0], ["Rh", "4v", 0.5, 0.2585, 0.2618], ["B", "2q", 0, 0, 0.3325], ["B", "2r", 0, 0.5, 0.1669]]}}, "values": {"formation_energy_eV_per_atom": -0.663, "energy_above_hull_meV_per_atom": 15, "cohesive_energy_eV_per_atom": 5.93, "band_gap_eV": 0.0, "states_at_fermi_level_per_eV_per_atom": 0.28, "unenhanced_sommerfeld_coefficient_mJ_per_K2_per_mol_of_atoms": 0.66, "density_g_per_cm3": 8.44, "volume_Å3_per_atom": 13.01, "magnetic_order": "ferromagnetic", "kind_of_order_is_decided_in_this_method": false, "net_moment_μB_per_formula_unit": 0.27, "dimensions_of_bonding": 3, "is_polar": false, "nearest_neighbours_Å": {"Rh–B": 2.16, "Sc–Sc": 2.91, "Sr–Sr": 2.91}, "neighbours": {"Sr": "2 Sr at 2.91 Å, 12 Rh (4 at 3.14 and 8 at 3.24 Å) and 6 B (2 at 3.20 and 4 at 3.21 Å)", "Sc": "2 Sc at 2.91 Å, 12 Rh (8 at 3.03 and 4 at 3.14 Å) and 6 B (2 at 3.21 and 4 at 3.22 Å)", "Rh1": "4 B at 2.17 Å, 6 Rh (4 at 2.71 and 2 at 2.91 Å) and 4 Sc at 3.14 Å", "Rh2": "4 B at 2.16 Å, 6 Rh (4 at 2.86 and 2 at 2.91 Å) and 4 Sr at 3.14 Å", "Rh3": "4 B (2 at 2.16 and 2 at 2.18 Å), 6 Rh at 2.69 to 2.91 Å, 2 Sc at 3.03 Å and 2 Sr at 3.24 Å", "B1": "6 Rh (4 at 2.16 and 2 at 2.17 Å), 1 Sr at 3.20 Å and 2 Sc at 3.22 Å", "B2": "6 Rh (2 at 2.16 and 4 at 2.18 Å) and 2 Sr at 3.21 Å"}, "lowest_mixture_of_other_formulas": [{"formula": "Sr3Rh8B6", "space_group": "Fmmm", "share_of_atoms": 0.472, "formation_energy_eV_per_atom": -0.632, "structure_is_from": "the Materials Project"}, {"formula": "ScRh3B", "space_group": "Pm-3m", "share_of_atoms": 0.355, "formation_energy_eV_per_atom": -0.801, "structure_is_from": "the Materials Project"}, {"formula": "RhB", "space_group": "P6_3/mmc", "share_of_atoms": 0.117, "formation_energy_eV_per_atom": -0.435, "structure_is_from": "the Materials Project"}, {"formula": "Sc2RhB6", "space_group": "Pbam", "share_of_atoms": 0.056, "formation_energy_eV_per_atom": -0.787, "structure_is_from": "the Materials Project"}], "energy_above_that_mixture_meV_per_atom": 15}, "notes_on_the_results": {"notes": ["The formation energy is relative to fcc Sr (ferromagnetic in r²SCAN, unlike the real metal; the moments lower that metal by about 8 meV per Sr atom), hcp Sc (ferromagnetic in r²SCAN, unlike the real metal; the moments lower that metal by about 40 meV per Sc atom), fcc Rh and α-rhombohedral B.", "The magnetic order is undecided, since the lowest states are too close to rank with confidence. DFT often gives a metal weak moments that the real one lacks, so this one's may not be real."]}, "run_times": {"relaxation_and_ground_state": ["The learned potential PET-MAD, first guess at the structure, which DFT may not use (12 atoms): 13 s on 4 vCPUs (AMD EPYC).", "r²SCAN single point, 6 runs (12 atoms): from 9 s (210 k-points, light settings) to 23 s (240 k-points, spin-polarised, light settings) on 4 vCPUs (AMD EPYC), summing to 1.7 min.", "r²SCAN single point, 10 runs (spin-polarised): from 15 s (24 atoms, 96 k-points, light settings) to 48 s (48 atoms, 60 k-points, light settings) on 16 vCPUs (AMD EPYC), summing to 4.2 min.", "r²SCAN relaxation, 3 runs (spin-polarised): from 11 s (12 atoms, 240 k-points, 6 steps) to 79 s (24 atoms, 280 k-points, 4 steps) on 16 vCPUs (AMD EPYC), summing to 1.9 min.", "r²SCAN single point with band energies (12 atoms, 560 k-points, bands at 251 k-points, spin-polarised): 28 s on 16 vCPUs (AMD EPYC).", "Together these used 1.9 vCPU-hours."]}}